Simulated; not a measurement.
{"formula": "Nb5Ga4", "space_group": "P6_3/mcm", "property": "orbital make-up of the electronic states", "method": {"name": "r²SCAN, with Löwdin's projections of the states", "program": "our DFT code", "known_error": "In our tests on 61 crystals, our DFT code and VASP agreed within 0.05 eV on a centre and 1 point on a share nine times in ten, but another choice of orbitals often changes a share by 10 to 60% of itself, and typically moves a centre by 0.1 eV, or by 0.3 for an early metal's d and 0.7 for a metal's p."}, "notes": ["Our DFT code projects the states on free atoms' orbitals, made orthogonal by Löwdin's method, and our own script averages over energy, so counts and shares are approximate.", "A shell's centre is the mean energy of the middle 80% of its filled states, over all its element's atoms, and its marks are the means around their 10% and 90% points. Its count includes its share of the bonds, so a formally empty shell has one too.", "Energies are from the Fermi level, and states are counted down to −17 eV. A shell may have gaps between its marks, so its centre is a mean and needn't be a level. Weight in a distant band can pull a mark far out, and the centre too.", "Densities of states are of both spins, and are converged to about 5%, except beside narrow peaks and in dips. Those at the Fermi level are averaged over about 0.1 eV, so beside a steep edge they take in its tail.", "The rest of the states lies in shells that aren't named, such as most elements' outer s, or in no orbital, as between the atoms. Most metals' empty p shells aren't projected on, so their neighbours' counts and shares take in part of that weight."], "values": {"filled_shells": {"Nb 4d": {"electrons_per_atom": 4.3, "centre_eV": -2.1, "lower_mark_eV": -5.4, "upper_mark_eV": -0.6}, "Ga 4s": {"electrons_per_atom": 1.0, "centre_eV": -6.9, "lower_mark_eV": -8.8, "upper_mark_eV": -3.7}, "Ga 4p": {"electrons_per_atom": 2.2, "centre_eV": -2.78, "lower_mark_eV": -6.2, "upper_mark_eV": -0.8}}, "states_at_the_fermi_level_per_eV_per_atom": 0.37, "mean_states_per_eV_per_atom_in_ranges_from_the_fermi_level": {"−1.5 to 0 eV": 0.74, "−0.3 to 0 eV": 0.46, "0 to 0.3 eV": 0.34, "0 to 1.5 eV": 0.58}, "shares_at_the_fermi_level_percent": {"Nb 4d": 79, "Ga 4p": 17, "Ga 4s": 1, "the rest": 3}, "states_at_the_fermi_level_per_eV_per_atom_of_its_element": {"Nb 4d": 0.52, "Ga 4s": 0.011, "Ga 4p": 0.14}}, "structure": {"cell": {"a": 7.956, "c": 5.441}, "sites": [["Nb", "4d", "1/3", "2/3", 0], ["Nb", "6g", 0.2794, 0, 0.25], ["Ga", "2b", 0, 0, 0], ["Ga", "6g", 0.6153, 0, 0.25]], "relaxed_in": "r²SCAN", "starting_structure": "a measured one from the Crystallography Open Database"}, "ground_state": {"method": "r²SCAN", "program": "our DFT code", "energy_above_hull_meV_per_atom": 16, "magnetic_order": "none"}, "notes_on_the_results": {"notes": ["Within 1.5 eV of the Fermi level the density of states, per eV and atom and averaged over about 0.1 eV, is highest (1.07) at −1.30 eV. Within 1.5 eV of the Fermi level it is lowest (0.34) at +0.15 eV."]}, "run_times": {"this_property": ["Our DFT code, r²SCAN single point with density of states (18 atoms, 175 k-points, 1,200-point k-mesh for the density of states): 27 s on 16 vCPUs (AMD EPYC)."]}}